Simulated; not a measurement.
{"formula": "Mn4OF8", "space_group": "Cc", "property": "Bader charges", "method": {"name": "r²SCAN+U (U = 1.7 eV on Mn), with Bader's analysis of the density", "program": "our DFT code", "known_error": "In our tests on over 100 crystals, our DFT code's and VASP's mean charges of an element differed by 0.01 e in the median, and by about 0.3 e at most, in perchlorates, where our DFT code's match a calculation with all the electrons."}, "notes": ["Sites are numbered by element in the order of the structure's list, and are given only where an element's atoms differ by 0.05 e or more.", "A Bader charge is not an oxidation state: in a salt it's usually smaller, and in an alloy it also counts how the atoms share the space.", "Our own script averages the atoms' charges, and gives any maximum of the density on a bond between two like atoms of a non-metal or metalloid to those atoms.", "The remaining notes are on the crystal's structure and ground state.", "In our tests on five chlorides and bromides, the gap in r²SCAN with a U was up to 1.5 eV too narrow. We have tested no fluoride, whose gap may be several eV too narrow.", "r²SCAN+U can choose the wrong magnetic order, or give one to a crystal that really has none."], "caution": "The crystal's structure or ground state is in some doubt; see the notes after the results.", "values": {"mean_charges_e": {"Mn": 1.81, "O": -1.08, "F": -0.77}, "charges_of_unlike_sites_e": {"Mn1": 1.94, "Mn2": 1.96, "Mn3": 1.65, "Mn4": 1.7, "F1": -0.75, "F2": -0.76, "F3": -0.76, "F4": -0.78, "F5": -0.81, "F6": -0.8, "F7": -0.74, "F8": -0.77}, "mean_basin_volumes_Å3": {"Mn": 9.5, "O": 14.2, "F": 15.0}}, "structure": {"cell": {"a": 9.86, "b": 5.072, "c": 14.268, "beta": 94.32}, "sites": [["Mn", "4a", 0, 0.0162, 0], ["Mn", "4a", 0.0099, 0.0137, 0.3009], ["Mn", "4a", 0.1867, 0.421, 0.4186], ["Mn", "4a", 0.1858, 0.4699, 0.6548], ["O", "4a", 0.0002, 0.2313, 0.4055], ["F", "4a", 0.0325, 0.2244, 0.7041], ["F", "4a", 0.0362, 0.3132, 0.0762], ["F", "4a", 0.1604, 0.1597, 0.5504], ["F", "4a", 0.1402, 0.1927, 0.8832], ["F", "4a", 0.161, 0.2815, 0.2694], ["F", "4a", 0.3098, 0.4231, 0.0421], ["F", "4a", 0.3539, 0.3422, 0.7358], ["F", "4a", 0.3824, 0.287, 0.4053]], "relaxed_in": "r²SCAN+U (U = 1.7 eV on Mn)", "starting_structure": "a calculated one from the Materials Project"}, "ground_state": {"method": "r²SCAN+U", "program": "our DFT code", "energy_above_hull_meV_per_atom": 82, "magnetic_order": "antiferromagnetic"}, "notes_on_the_results": {"notes": ["The basins leave out 3% of the cell, where the density is under 0.001 electrons per bohr³.", "The remaining notes are on the crystal's structure and ground state.", "The crystal's relaxation moved far from the starting structure."]}, "run_times": {"this_property": ["Our DFT code, r²SCAN+U single point with Bader charges (52 atoms, 60 k-points, spin-polarised): 2.7 min on 16 vCPUs (AMD EPYC)."]}}